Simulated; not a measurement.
{"film": "amorphous In–Ga–Zn oxide (In:Ga:Zn = 5:1:6)", "defect": "an oxygen vacancy", "series": "Oxygen vacancies in amorphous In–Ga–Zn oxide (In:Ga:Zn = 5:1:6), from site to site", "method": "Plane-wave PAW DFT in our DFT code, at the one k-point (¼, ¼, ¼) and at the film's own fixed lattice. r²SCAN found the structures, with the middle of a smooth cutoff at 330 eV in the searches and then at 540 eV. HSE06, DD-PBE0 and HISS are single points at those structures, at 510 eV. DD-PBE0 has 1/ε∞ = 0.256 of exact exchange, by the film's calculated ε∞, and HISS is a double range-separated hybrid. An even number of electrons was relaxed without spin, and then tested for a lower magnetic state in r²SCAN, but in the hybrids only at saddles with a narrow gap. \"HSE06, relaxed\" is no single point, but has each structure converged again in HSE06. At each charge DFT relaxed starting structures about the site, and for a full shell that stayed there a learned potential proposed more. The lowest form at the site was taken, which needn't be the lowest in the cell. Where hops were searched, it then settled, step by step, into any lower minimum that it reaches with its electrons kept, either over less than 0.2 eV or, if that minimum is no hop away, by a way no higher than its lowest hop. Values are for the settled form unless they say otherwise. A vacancy lies at that O site of the perfect film which is left over when all O are matched to those by the least movement, so it can move while trapped electrons stay on some of the same metals. An ionised one often settles at another site, and its main level then includes that move. Annealing, which wasn't done, would let an ionised one find lower sites and the glass close up further about it, and so raise its levels. A formation energy has the Fermi level at the conduction edge, counts O from ½O₂ and H from ½H₂ at rest, and has Kumagai and Oba's correction for a charge's images. A level (q/q′) is the Fermi level at which those charges tie. Levels are counted from the same method's conduction edge in the perfect cell, with its atoms at rest, so a negative one is in the gap and a positive one in the band. That edge is at Γ, from a 2×2×2 mesh. Electrons that spread over more than a quarter of the atoms are the band's, and give no value. Atoms' shares and charges, lengths and harmonic wavenumbers are r²SCAN's. A free energy adds the ideal gas and three modes for each atom that comes or goes, and no other change in the film's vibrations or edges. To see whether the glass itself had relaxed, each full shell's form was undone, with any missing O put back in the best of up to 25 holes. A form one hop away wasn't, and may include such a gain. It's the end of one of the lowest few hops, and others may end lower. In, Ga and Zn count as bonded to O within 2.65, 2.35 and 2.5 Å, and to H within 2.45, 2.2 and 2.25. A bond to O is broken or made if it passes that by 0.15 Å on both sides. Coordinates are in Å from the O, the vacant site, the H or the middle of two H.", "film's_making": "The film is modelled by 7 cubic, periodic and stoichiometric cells of 162 atoms, with no surface and no hydrogen of their own. A learned potential cooled each from a melt, at 10 K/ps from 1,900 to 700 K, at no pressure. 1 more of this film's cells was dropped for beginning to crystallise. r²SCAN relaxed the cells to zero pressure, though a cube keeps a shear stress of about 1 GPa, and aged them: it put a vacancy (neutral, and +2) or a proton at each O, or a hydride beside each metal atom, relaxed, undid that and relaxed again, and kept any form that was over 0.04 eV lower with no O–O or metal–metal bond. A wider search can still find lower ones. A sputtered or ALD film isn't made so, and its structure may differ.", "known_errors": "At 34 sites r²SCAN's search was repeated with twice the effort and another seed. Of their 60 forms, 49 kept their energy within 0.05 eV. Seven came out lower, by up to 0.4 eV (about 30% of r²SCAN's gap), and four higher, by up to 0.75. Forms in five compositions were relaxed again in cells eight times as large, in r²SCAN at the lower cutoff and with no new search. Some bare vacancies then gave their electrons to the band, and fell by 0.4 to 1.5 eV (30% of r²SCAN's gap or more), so the small cell can hold forms that a film wouldn't. They were all three neutral ones whose filled level lay within 0.3 eV of the conduction edge, three of 13 from there to 0.7, and seven of nine at +1 within 0.6, but none of 13 deeper forms. With electrons kept at the defect, 39 levels moved by 0.05 eV (root mean square; 4% of that gap), and 81 formation energies by 0.06, but 20 others, in which more than five atoms move over 0.5 Å, by 0.18 (15%). At the same structures, 16 r²SCAN levels differed in VASP by 0.04 eV, and 40 formation energies by 0.07 (root mean squares; 3 and 5% of the gap). From each method's conduction edge, 29 levels lay on average 0.57 eV higher in r²SCAN than in the RPA with G₀W₀'s edge, and 0.40 higher in HSE06 (19 and 14% of G₀W₀'s gap). DD-PBE0's and HISS's differed from the RPA's by 2 and 5% of it (root mean squares), though their gaps are 17% wider. Where the ionised vacancy barely stays at its site, how far it settles depends on the search. ", "lab_check": "We found no measured thermodynamic level or formation energy of this defect in an amorphous film, so those and their trends with composition are unchecked. In crystalline ZnO, each method makes the vacancy deep, with no stable +1 charge, as is observed. Its filled level's depth there was 32% (1.0 eV) less than its absorption peak's energy in HSE06, which misses our bar of 0.8 eV, and 9 to 11% less in DD-PBE0 and HISS. With no bar set, 53 neutral vacancies' filled levels in amorphous InGaZnO₄ were compared with the mean optical depths of states in two sorts of transistor, which were put down to vacancies only by comparison with DFT. On average HSE06's were 17 and 31% too shallow, DD-PBE0's 36 and 13% too deep, and HISS's within 15%. HSE06's gap of amorphous InGaZnO₄ is 21% under measured ones, and DD-PBE0's and HISS's are 8 to 9% over.", "cell": {"atoms": "In30 Ga6 Zn36 O90", "side_Å": 12.78, "film's_density_g/cm³": 6.14}, "site": "cell 5, site 123 (In3Ga), an O that was chosen at random, apart from its cell's others", "that_O_in_the_perfect_film": {"its_metals_(and_how_many_O_each_has)": "Ga at 1.83 Å (4 O), In at 2.17 Å (5 O), In at 2.20 Å (5 O), In at 2.65 Å (5 O)", "Bader_charge_e": -1.31, "electron's_potential_energy_over_the_mean_at_O_eV": 0.4, "atoms_within_3.5_Å_xyz": "O 0.00 0.00 0.00; Ga -0.02 -1.17 -1.41; In 1.35 0.51 1.62; In -2.18 0.13 0.23; In -0.08 2.61 -0.44; O 0.02 2.13 1.59; O -1.87 -1.63 -1.08; O -2.05 1.98 -0.67; O 1.66 2.05 -1.38; O -2.03 -0.53 2.13; O 2.94 -0.16 0.51; O 0.37 -0.40 -3.02; O 0.64 -2.86 -0.99"}, "cell's_gap_eV": {"r²SCAN": 1.11, "HSE06": 2.16, "DD-PBE0": 2.91, "HISS": 3.03, "HSE06, relaxed": 2.22}, "calculated_static_permittivity_in_the_correction": 13.6, "charges": [{"charge": "+2", "starting_structures": "26, of which 1 went to another place or bonding", "film's_change": {"furthest_move": "Ga by 0.78 Å", "move_over_0.5_Å": "1 Ga and 1 O", "bonds_broken": "1 Zn–O", "bonds_made": "2 Ga–O"}, "atoms_within_3.5_Å_xyz": "In -2.35 0.21 0.29; O 0.00 1.86 1.57; In 1.58 0.55 1.83; O -1.79 -1.50 -0.91; Ga -0.28 -1.64 -1.96; O 1.58 1.95 -1.22; In -0.06 2.81 -0.32; O -1.97 1.98 -0.62; O 2.82 -0.22 0.46; O -1.97 -0.55 2.09; O 0.27 -0.32 -3.06; O 0.64 -2.88 -0.93; Zn 1.81 0.83 -2.76", "formation_energy_eV": {"r²SCAN": 2.25, "HSE06": 2.44, "DD-PBE0": 3.12, "HISS": 3.54, "HSE06, relaxed": 2.5}, "of_which_the_images'_correction_in_r²SCAN_eV": 0.41, "to_add_for_a_free_energy_eV": {"for its O, against 0.2 bar of O₂": {"100 °C": -0.39}}}, {"charge": "+1", "starting_structures": "4, of which 4 gave electrons to the conduction band", "no_form": "r²SCAN found none here, and the hybrids weren't tried."}, {"charge": "0", "starting_structures": "33, of which 11 gave electrons to the conduction band", "no_form": "Its lowest form was no true minimum, and gives its electrons to the conduction band."}], "level_(+2/0)_from_the_conduction_edge_eV": "None is given: in r²SCAN the lowest form that held further electrons lost them when relaxed further, so there it's probably a shallow donor.", "note_on_the_runs": "A run of rough relaxations has up to four, with the time of all and the steps of the longest.", "run_times": ["rough r²SCAN relaxations of a search, in our DFT code, 22 runs (161 to 162 atoms): 39 to 345 s each on 8 vCPUs (AMD EPYC).", "relaxations with a learned potential, and not DFT, 2 runs (161 atoms): 7 to 8 s each on one shared H100.", "r²SCAN relaxation and single point, in our DFT code, 4 runs (161 to 162 atoms): 147 to 224 s each on 8 vCPUs (AMD EPYC).", "single points in HSE06, DD-PBE0, HISS, with the search for lower states, in our DFT code, 3 runs (161 to 162 atoms): 37 to 48 s each on one H200.", "HSE06 relaxation and single point, in our DFT code, 3 runs (161 to 162 atoms): 20 to 26 s each on one H200.", "rough r²SCAN relaxations of a search, in our DFT code (161 atoms): 223 s on 4 vCPUs (AMD EPYC).", "the molecule O₂ in each method, in our DFT code (2 atoms): 66 s on one H200.", "r²SCAN force constants by finite differences, in our DFT code (162 atoms): 149 s on 8 vCPUs (AMD EPYC).", "r²SCAN relaxation and single point, in our DFT code (162 atoms): 17 s on one H200.", "single points in r²SCAN, HSE06, DD-PBE0, HISS, with the search for lower states, in our DFT code (162 atoms): 128 s on one H200.", "single points in HSE06, with the search for lower states, in our DFT code (162 atoms): 34 s on one H200."]}